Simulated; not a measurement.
{"title": "A matched pair for the selective deposition of HfO₂: HfCl₄, with Hacac as the inhibitor, on Si₃N₄ and on SiO₂", "precursor": "HfCl₄ [hafnium tetrachloride]", "inhibitor": "Hacac [acetylacetone (enol)]", "series": ["Selective deposition: HfCl₄ [hafnium tetrachloride], after Hacac [acetylacetone (enol)], on two surfaces. The first is each member in turn, and the second is amorphous SiO₂ with 4.1 OH per nm²", "Selective deposition: HfCl₄ [hafnium tetrachloride], after each inhibitor, on two surfaces. The first is amorphous Si₃N₄ with 4.3 NH₂ and 4.3 NH per nm², and the second is amorphous SiO₂ with 4.1 OH per nm²"], "method": "Plane-wave PAW DFT, on periodic slabs. Learned potentials quenched any glass and proposed the poses and paths, and r²SCAN+rVV10 refined the lowest, so it gives the structures, bond lengths and charges. The other functionals' energies are single points on those structures, with hybrids only where the slab has a gap. A lower pose or path may exist, and only a few sorts of first reaction were searched. On a layer those were up to three sorts at what is left of the surface, and one attack on the inhibitor.", "known_errors": "Such calculations failed our test of whether they predict a measured selectivity. A kinetic rule, which we fixed beforehand, turned their energies into a call of growth on one surface, on the other, or with no selectivity. It was right for 22 of 50 published cases (44%), where always saying “no selectivity” is right for 25. Of the 25 selective cases it got 6 and had 3 backwards, and it called 9 of the other 25 selective. Where all the functionals agreed it was right for 19 of 38. On 24 further cases it got 11, as does that same guess. This tests the slabs, the energies and that rule together, and says nothing of any one energy's accuracy. The simpler comparisons of rates that are given here weren't tested themselves, and neither they nor the methods' agreement should be read as a forecast of whether or where a film grows. Each surface is one small, ideal patch, which is taken to stay as it is. A rate is that of the most reactive site that was found, however scarce, so a face with few such sites can seem as reactive as one with many. Steps, grain boundaries, dirt, later reactions, the precursor's decomposition in the gas and the growth of nuclei are left out, so a ratio of first steps' rates isn't a film's selectivity. This method's transition states missed our check against measurements: r²SCAN+rVV10 put 18 of 19, mostly of small molecules on silicon and metals, lower against the gas than experiments do, and was off by 0.38 eV on average (76% of their mean size, or 3.7 decades in a rate at 250 °C), and rev-vdW-DF2 by 0.30 eV (59%). A second check judged r²SCAN+rVV10's mean errors by pass marks that we fixed beforehand. Its measurements are mostly of small molecules, and its desorptions mostly of weakly bound ones, near 200 K. The 55 free-energy barriers to desorption from metals were 22% off, mostly too high, which passes, but is no better than guessing one value for all (rev-vdW-DF2 was 30% off, mostly too low, and misses). Without Au and Ag r²SCAN+rVV10's error is 32%, which would miss. The 31 on bare oxides and graphite were 18% off, which passes (rev-vdW-DF2 was 29% off, and misses). The 20 prefactors of desorption were 1.5 decades off, mostly too high, which only just passes, but is no better than guessing one value for all. The 16 free-energy barriers to a first reaction on metals were 26% off, mostly too low, which misses (rev-vdW-DF2 was 26% off, mostly too low, and misses). The 14 free-energy barriers to a layer's decomposition on metals were 51% off, mostly too high, which misses, and is no better than guessing one value for all (rev-vdW-DF2 was 50% off, and misses). The worst was four times too high, in a perfect layer that left its fragments no free site, and 3 more layers gave no value. The 10 chances that a precursor reacts at a collision were 4.2 decades off, too high in 8, which misses, and is no better than guessing one value for all (rev-vdW-DF2 was 4.0 decades off, too high in 8, and misses). About half of those references are our estimates from the dose that saturates a face, whereas the calculation is for its best site. The 12 chances that H₂ or CH₄ reacts at a collision with a metal were 1.6 decades off, too high in 12, which passes (rev-vdW-DF2 was 1.0 decades off, too high in 10, and passes). The 43 full layers' densities were 27% off, which misses. On metals the outcome was right for 42 of 43 molecules that react on heating, and 18 of 27 that leave whole, which misses. Another 5 of its slowest cases hadn't ended. No rate was checked for a precursor of Mo, Ru or Hf, on a native oxide, or for any precursor on a layer. The Si₃N₄ slab isn't in its lowest form. The values here count from the slab as it was prepared, unless they say otherwise. The SiO₂ slab isn't in its lowest form. The values here count from the slab as it was prepared, unless they say otherwise.", "definitions": "Energies are electronic ones, in eV, with no zero-point term. A binding energy, a top and a reaction energy count from the surface and the molecule apart, and are negative where they lie lower. A reaction's top is its highest saddle, or what stands in for one, and its products may lie higher still. Its barrier is that top above the whole molecule's bound state, as it's given. No barrier was searched between that state and the gas or a path's start, so the desorption barrier is taken as the binding's size. A reaction's values are those of the site where its path was followed, and its product may lie lower at another. A table of the fastest reaction's rates takes each method's own fastest at each temperature. But on a layer each reaction's way in from the gas was followed too, and gives the top where it's the harder step. A star marks what is bound to the surface, and ·H a molecule or ligand that has taken up a hydrogen.", "rates": {"about": "Rates are by transition-state theory, from each named method's energies on r²SCAN+rVV10's structures, with a value for each temperature. The spread is the range of the methods' logarithms. rev-vdW-DF2 and optB88-vdW are close kin, so their agreement shows little. Gases are ideal, with their translation, rigid rotation, symmetry number and spin. Calculated vibrations are r²SCAN+rVV10's harmonic ones, of the whole molecule and of the surface's light atoms that it engages. A small imaginary one counts as real, and any under 50 cm⁻¹ is raised to that. Estimated vibrations come from a rule of ours, which turns a gas's rigid motions into soft vibrations and is fitted to calculated ones, so their prefactors are only typical ones. On 919 calculated states, most of them outside that fit, it misses the free energy's thermal part by 12% on average (about 13-fold in a rate at 280 °C), and by far more with bulky ligands, so it's shifted to match a like calculated state where there is one. Every site is taken to cover 0.2 nm², to match the calculated one, to ignore its neighbours and to trap each molecule that strikes it while it's empty. Desorption follows from that by detailed balance. “At once” marks a constant over kT/h, about 10¹³ s⁻¹, where this theory fails and no spread is given. A reaction's rate is how fast an unreacted site is converted for good, if that were its only reaction. A product can fall back until its by-product leaves, or until a further step uses it up, which is assumed to take a second. Only the time that a site spends unreacted is counted, so a rate can exceed that step's. The rate includes the wait for a molecule, so it can't exceed the collisions, and methods that all reach that limit may still differ on the barrier. Tunnelling, other conformers and a weakly bound molecule's free gliding are left out, so the spread isn't the whole error. These are single steps on an ideal face, and not rates of growth.", "celsius": [150, 250, 350], "pressures_Pa": {"precursor": 10, "inhibitor": 100}}, "surfaces": {"Si₃N₄": {"is": "amorphous Si₃N₄ with 4.3 NH₂ and 4.3 NH per nm²", "note": "This is one patch of 1.2 nm² of one glass, whose sites differ from each other and from other patches'. Its top has tetrahedra that share an edge, which may be unusually reactive.", "slab's_band_edges_from_the_vacuum_eV": {"r²SCAN+rVV10": {"highest_filled": -4.53, "lowest_empty": -0.76}, "HSE06-D3(BJ)": {"highest_filled": -5.15, "lowest_empty": -0.75}}}, "SiO₂": {"is": "amorphous SiO₂ with 4.1 OH per nm²", "note": "This is one patch of 1.5 nm² of one glass, whose sites differ from each other and from other patches'. It has strained small rings, and hollows about 5 Å deep.", "slab's_band_edges_from_the_vacuum_eV": {"r²SCAN+rVV10": {"highest_filled": -8.15, "lowest_empty": -1.93}, "HSE06-D3(BJ)": {"highest_filled": -9.09, "lowest_empty": -1.75}}}}, "precursor_on_the_clean_surfaces": {"Si₃N₄": {"cell": "1.16 nm², 105 atoms before the gas, 1×1 k-points and 510 eV", "whole_molecule": {"held_by": "2 bonds between its Hf and the face's N and 1 hydrogen bond between its Cl and the face's H", "shortest_distances_Å": {"its Hf to the face's N": 2.32, "its Cl to the face's H": 2.37}, "its_most_stretched_bond": "Hf–Cl, by 7%", "bader_charge_of_the_bound_molecule_e": -0.2, "binding_energy_eV": {"r²SCAN+rVV10": -2.08, "rev-vdW-DF2": -1.84, "optB88-vdW": -2.03, "HSE06-D3(BJ)": -2.35, "ωB97M-V": -2.29, "spread": "0.51 eV (25%)"}, "vibrations": "calculated", "desorption": {"log10_prefactor_per_second_at_250_C": 17.7, "log10_rate_constant_per_second": {"r²SCAN+rVV10": [-5.6, -1.1, 1.9], "rev-vdW-DF2": [-2.8, 1.1, 3.8], "optB88-vdW": [-5.0, -0.7, 2.3], "HSE06-D3(BJ)": [-8.9, -3.8, -0.3], "ωB97M-V": [-8.2, -3.2, 0.1], "spread": [6.1, 4.9, 4.1]}}}, "fastest_reaction_by_r²SCAN+rVV10_at_250_C": {"equation": "N–H* + HfCl₄ → N–HfCl₃* + HCl", "sort": "exchange of its Cl with the face's N–H", "lengths_at_its_top_Å": {"N–H, parting": 1.52, "Hf–Cl, parting": 4.18, "Hf–N, forming": 2.13}, "barrier_eV": {"r²SCAN+rVV10": 0.79, "rev-vdW-DF2": 0.77, "optB88-vdW": 0.8, "HSE06-D3(BJ)": 0.85, "ωB97M-V": 0.97, "spread": "0.20 eV (25%)"}, "top_eV": {"r²SCAN+rVV10": -1.29, "rev-vdW-DF2": -1.07, "optB88-vdW": -1.22, "HSE06-D3(BJ)": -1.5, "ωB97M-V": -1.33, "spread": "0.43 eV (33%)"}, "reaction_energy_with_the_by_product_in_the_gas_eV": {"r²SCAN+rVV10": -0.81, "rev-vdW-DF2": -0.64, "optB88-vdW": -0.76, "HSE06-D3(BJ)": -1.02, "ωB97M-V": -0.99, "spread": "0.38 eV (47%)"}, "desorption_barrier_of_the_by_product_eV": {"r²SCAN+rVV10": 0.48, "rev-vdW-DF2": 0.44, "optB88-vdW": 0.48, "HSE06-D3(BJ)": 0.49, "ωB97M-V": 0.37, "spread": "0.12 eV (25%)"}, "vibrations": "calculated", "log10_prefactor_per_second_at_250_C": 12.0}, "log10_rate_of_the_fastest_reaction_per_site_per_second": {"r²SCAN+rVV10": [2.4, 4.0, 4.1], "rev-vdW-DF2": [3.1, 4.1, 4.1], "optB88-vdW": [2.3, 4.0, 4.1], "HSE06-D3(BJ)": [1.6, 3.9, 4.1], "ωB97M-V": [1.7, 3.7, 4.0], "spread": [1.5, 0.4, 0.1]}}, "SiO₂": {"cell": "1.45 nm², 101 atoms before the gas, 1×1 k-points and 540 eV", "whole_molecule": {"held_by": "2 bonds between its Hf and the face's O and 2 hydrogen bonds between its Cl and the face's H", "shortest_distances_Å": {"its Hf to the face's O": 2.32, "its Cl to the face's H": 2.36}, "its_most_stretched_bond": "Hf–Cl, by 6%", "bader_charge_of_the_bound_molecule_e": -0.04, "binding_energy_eV": {"r²SCAN+rVV10": -1.32, "rev-vdW-DF2": -1.03, "optB88-vdW": -1.28, "HSE06-D3(BJ)": -1.36, "ωB97M-V": -1.44, "spread": "0.41 eV (31%)"}, "vibrations": "calculated", "desorption": {"log10_prefactor_per_second_at_250_C": 17.4, "log10_rate_constant_per_second": {"r²SCAN+rVV10": [3.0, 5.7, 7.6], "rev-vdW-DF2": [6.4, 8.5, 9.9], "optB88-vdW": [3.5, 6.2, 8.0], "HSE06-D3(BJ)": [2.5, 5.4, 7.3], "ωB97M-V": [1.6, 4.6, 6.7], "spread": [4.8, 3.9, 3.2]}}}, "fastest_reaction_by_r²SCAN+rVV10_at_250_C": {"equation": "O–H* + HfCl₄ → O–HfCl₃* + HCl", "sort": "exchange of its Cl with the face's O–H", "lengths_at_its_top_Å": {"O–H, parting": 1.39, "H–Cl, forming": 1.43, "Hf–O, forming": 2.1}, "barrier_eV": {"r²SCAN+rVV10": 0.59, "rev-vdW-DF2": 0.57, "optB88-vdW": 0.59, "HSE06-D3(BJ)": 0.63, "ωB97M-V": 0.72, "spread": "0.15 eV (25%)"}, "top_eV": {"r²SCAN+rVV10": -0.73, "rev-vdW-DF2": -0.47, "optB88-vdW": -0.69, "HSE06-D3(BJ)": -0.73, "ωB97M-V": -0.72, "spread": "0.26 eV (36%)"}, "reaction_energy_with_the_by_product_in_the_gas_eV": {"r²SCAN+rVV10": -0.56, "rev-vdW-DF2": -0.43, "optB88-vdW": -0.59, "HSE06-D3(BJ)": -0.66, "ωB97M-V": -0.67, "spread": "0.24 eV (43%)"}, "desorption_barrier_of_the_by_product_eV": {"r²SCAN+rVV10": 0.5, "rev-vdW-DF2": 0.4, "optB88-vdW": 0.49, "HSE06-D3(BJ)": 0.43, "ωB97M-V": 0.49, "spread": "0.10 eV (20%)"}, "vibrations": "calculated", "log10_prefactor_per_second_at_250_C": 12.5}, "log10_rate_of_the_fastest_reaction_per_site_per_second": {"r²SCAN+rVV10": [4.2, 4.1, 4.0], "rev-vdW-DF2": [4.1, 3.7, 3.1], "optB88-vdW": [4.2, 4.1, 4.0], "HSE06-D3(BJ)": [4.2, 4.1, 4.0], "ωB97M-V": [4.1, 4.1, 4.0], "spread": [0.1, 0.4, 0.9]}}}, "inhibitor_on_the_clean_surfaces": {"Si₃N₄": {"cell": "1.16 nm², 105 atoms before the gas, 1×1 k-points and 540 eV", "whole_molecule": {"held_by": "2 hydrogen bonds between its O and the face's H", "shortest_distances_Å": {"its O to the face's H": 2.11}, "bader_charge_of_the_bound_molecule_e": 0.0, "binding_energy_eV": {"r²SCAN+rVV10": -0.72, "rev-vdW-DF2": -0.67, "optB88-vdW": -0.85, "HSE06-D3(BJ)": -0.76, "ωB97M-V": -0.76, "spread": "0.18 eV (25%)"}, "vibrations": "calculated", "desorption": {"log10_prefactor_per_second_at_250_C": 17.4, "log10_rate_constant_per_second": {"r²SCAN+rVV10": [10.2, 11.6, 12.5], "rev-vdW-DF2": [10.8, 12.0, 12.9], "optB88-vdW": [8.6, 10.3, 11.4], "HSE06-D3(BJ)": [9.7, 11.2, 12.2], "ωB97M-V": [9.6, 11.1, 12.1], "spread": [2.2, 1.7, 1.5]}}}, "fastest_reaction_by_r²SCAN+rVV10_at_250_C": {"equation": "NH₂* + Hacac → acac* + NH₃ (one of its paths)", "doubts": ["Its top is the highest structure on the lowest way through all that DFT's search calculated, and may be no true saddle.", "Some of these results are doubtful; see the notes after them."], "sort": "condensation of its O–H with the face's N–H group", "lengths_at_its_top_Å": {"O–H, parting": 1.83, "H–N, forming": 1.02, "Si–O, forming": 1.73}, "barrier_eV": {"r²SCAN+rVV10": 1.0, "rev-vdW-DF2": 1.08, "optB88-vdW": 1.03, "HSE06-D3(BJ)": 1.06, "ωB97M-V": 0.92, "spread": "0.16 eV (16%)"}, "top_eV": {"r²SCAN+rVV10": 0.28, "rev-vdW-DF2": 0.41, "optB88-vdW": 0.19, "HSE06-D3(BJ)": 0.3, "ωB97M-V": 0.15, "spread": "0.26 eV (93%)"}, "vibrations": "calculated", "log10_prefactor_per_second_at_250_C": 11.9, "notes_on_the_results": {"doubts": ["An approximate top stands in for its transition state, so its rate is rough."]}}, "log10_rate_of_the_fastest_reaction_per_site_per_second": {"r²SCAN+rVV10": [-5.2, -4.3, -3.7], "rev-vdW-DF2": [-6.7, -5.5, -4.7], "optB88-vdW": [-4.1, -3.4, -2.9], "HSE06-D3(BJ)": [-5.5, -4.5, -3.8], "ωB97M-V": [-3.7, -3.1, -2.6], "spread": [3.0, 2.4, 2.1]}, "other_reactions": [{"equation": "Hacac → acac* + H*, by O–H scission, opening one of the face's Si–N bonds", "r²SCAN+rVV10": {"top_eV": -0.42}, "notes_on_the_results": {"doubts": ["At 250 °C its product mostly falls back."]}}, {"equation": "NH₂* + Hacac → acac* + NH₃ (one of its paths)", "r²SCAN+rVV10": {"top_eV": 0.28, "the_same_with_the_product_settled_to_a_lower_form_which_the_rates_do_not_use_eV": -0.2}}]}, "SiO₂": {"cell": "1.45 nm², 101 atoms before the gas, 1×1 k-points and 540 eV", "whole_molecule": {"held_by": "1 hydrogen bond between its O and the face's H", "shortest_distances_Å": {"its O to the face's H": 1.67}, "bader_charge_of_the_bound_molecule_e": 0.05, "binding_energy_eV": {"r²SCAN+rVV10": -1.15, "rev-vdW-DF2": -1.07, "optB88-vdW": -1.32, "HSE06-D3(BJ)": -1.18, "ωB97M-V": -1.15, "spread": "0.25 eV (22%)"}, "vibrations": "calculated", "desorption": {"log10_prefactor_per_second_at_250_C": 18.1, "log10_rate_constant_per_second": {"r²SCAN+rVV10": [5.5, 7.9, 9.5], "rev-vdW-DF2": [6.5, 8.7, 10.2], "optB88-vdW": [3.5, 6.3, 8.2], "HSE06-D3(BJ)": [5.1, 7.6, 9.3], "ωB97M-V": [5.5, 7.9, 9.6], "spread": [3.0, 2.4, 2.0]}}}, "fastest_reaction_by_r²SCAN+rVV10_at_250_C": {"equation": "OH* + Hacac → acac* + H₂O", "doubts": ["Some of these results are doubtful; see the notes after them."], "sort": "condensation of its O–H with the face's O–H group", "lengths_at_its_top_Å": {"O–H, parting": 1.37, "Si–O, parting": 1.82, "H–O, forming": 1.07, "Si–O, forming": 1.77}, "barrier_eV": {"r²SCAN+rVV10": 1.35, "rev-vdW-DF2": 1.36, "optB88-vdW": 1.5, "HSE06-D3(BJ)": 1.45, "ωB97M-V": 1.43, "spread": "0.15 eV (11%)"}, "top_eV": {"r²SCAN+rVV10": 0.2, "rev-vdW-DF2": 0.3, "optB88-vdW": 0.18, "HSE06-D3(BJ)": 0.27, "ωB97M-V": 0.28, "spread": "0.12 eV (60%)"}, "desorption_barrier_of_the_by_product_eV": {"r²SCAN+rVV10": 0.53, "rev-vdW-DF2": 0.36, "optB88-vdW": 0.45, "HSE06-D3(BJ)": 0.33, "ωB97M-V": 0.49, "spread": "0.20 eV (38%)"}, "vibrations": "calculated", "log10_prefactor_per_second_at_250_C": 11.8, "notes_on_the_results": {"doubts": ["A stretch of its way has no located saddle, and a higher one may lie there."]}}, "log10_rate_of_the_fastest_reaction_per_site_per_second": {"r²SCAN+rVV10": [-4.3, -3.6, -3.2], "rev-vdW-DF2": [-5.4, -4.6, -4.0], "optB88-vdW": [-4.3, -3.5, -3.0], "HSE06-D3(BJ)": [-4.3, -4.2, -3.7], "ωB97M-V": [-4.2, -4.0, -3.8], "spread": [1.2, 1.1, 1.0]}, "other_reactions": [{"equation": "Hacac → acac* + H*, by O–H scission, opening one of the face's Si–O bonds", "r²SCAN+rVV10": {"top_eV": 0.27}, "notes_on_the_results": {"doubts": ["At 250 °C its product mostly falls back."]}}]}}, "inhibitor_layers": {"Si₃N₄": {"form": "a layer of C₅H₇O₂ from Hacac, held by O–Si bonds, in place of some of the face's NH₂ (Hacac + NH₂* → C₅H₇O₂* + NH₃)", "molecules_in_the_cell": 4, "molecules_per_nm2": 3.4, "height_Å": 4.0, "bonds_to_the_face": {"O–Si": {"for_each_molecule": 1.0, "mean_Å": 1.68}}, "hydrogen_bonds": {"the face's N–H to its O": {"for_each_molecule": 1.0, "mean_Å": 2.02}}, "share_of_the_face_hidden_from_above": 0.93, "widest_opening_from_above_Å": 1.2, "widest_opening_with_one_missing_Å": 3.9, "face's_protons_left_in_the_cell": {"N–H": 7}, "energy_of_adding_the_first_eV": {"r²SCAN+rVV10": -0.43, "rev-vdW-DF2": -0.37, "optB88-vdW": -0.56, "HSE06-D3(BJ)": -0.5, "ωB97M-V": -0.58, "spread": "0.21 eV (49%)"}, "notes_on_the_results": {"doubts": ["By r²SCAN+rVV10 this form wouldn't be taken up in 100 s at 100 Pa and then stay for a second, between 100 and 300 °C, so the layer may not form."]}}, "SiO₂": {"doubts": ["Some of these results are doubtful; see the notes after them."], "molecules_in_the_cell": 1, "molecules_per_nm2": 0.7, "height_Å": 4.3, "bonds_to_the_face": {"O–Si": {"for_each_molecule": 2.0, "mean_Å": 1.82}}, "hydrogen_bonds": {"the face's O–H to its O": {"for_each_molecule": 1.0, "mean_Å": 1.97}}, "share_of_the_face_hidden_from_above": 0.24, "widest_opening_from_above_Å": 8.0, "face's_protons_left_in_the_cell": {"O–H": 7}, "energy_of_adding_the_first_eV": {"r²SCAN+rVV10": -1.19, "rev-vdW-DF2": -1.0, "optB88-vdW": -1.19, "HSE06-D3(BJ)": -1.16, "ωB97M-V": -1.25, "spread": "0.25 eV (21%)"}, "notes_on_the_results": {"doubts": ["By r²SCAN+rVV10 this form wouldn't be taken up in 100 s at 100 Pa and then stay for a second, between 100 and 300 °C, so the layer may not form.", "The layer that we call full hides 24% of the face, not counting the face's own groups, and has an opening 8.0 Å wide. One more molecule can be added, and only our criterion on its energy stops the layer there."]}}}, "precursor_on_a_full_layer": {"Si₃N₄": "It isn't given here, since this layer isn't shown to stay at any of these temperatures, by any of the methods.", "SiO₂": "It wasn't calculated, since this layer isn't shown to stay at any of these temperatures, by any of the methods."}, "precursor_on_a_layer_with_one_molecule_missing": {"Si₃N₄": "It isn't given here, since this layer isn't shown to stay at any of these temperatures, by any of the methods.", "SiO₂": "It wasn't calculated, since this layer isn't shown to stay at any of these temperatures, by any of the methods."}, "comparison": {"about": "These are calculated steps on ideal slabs, and no forecast of whether or where a film grows, even where the methods agree. A rule that we built on such steps called 22 of 50 published cases of selective deposition rightly (44%), where always saying “no selectivity” gets 25. What follows comes from the same states as the rates above. The precursor's uptake is how often an empty site gains it for at least a second. Where the bound molecule stays that long, every collision is assumed to count, less any that a calculated saddle before that state turns back. Otherwise it's the collisions times the chance of its likeliest reaction that leaves its central atom there. It has a range where a product can fall back or carry that atom off, or where the whole molecule, if it ignored its neighbours, would fill most sites but leaves within a second, as the further step that uses that state up takes a second or no time. Where r²SCAN+rVV10 has a by-product leave within that second, its calculated exit is the further step, and gives no range. By our own criterion the inhibitor stays where a lone molecule takes the layer's form within 100 s at 100 Pa, and then can't return to the gas within a second. A form that loses an H to a metal, or an acidic one to a bare metallic nitride's N or a metal's adsorbed O (whose hop to the metal is assumed), stays instead unless it's over 0.2 eV uphill in free energy, with that H adsorbed or gone as H₂ at 0.1 Pa, and always where we lack the H's energy. The layer is then taken to be complete, unless heat removes one of its molecules, or takes one over the top of a scission on a metal (other than a β hydrogen's), within a second, which may only thin it, and the precursor then has no rate. Nor has it where a form that wouldn't last crosses such a top, or loses one of two fragments other than H, sooner than it returns to the gas. Otherwise, where no form stays the surface is taken to be clean, though a few molecules may still break there, and where only another form does, whose layer wasn't calculated, the precursor has no rate. A layer is full by our own cut-off on what a further molecule gains, and a missing molecule's site is as it was before the inhibitor came. Further bonds, cross-links and reactions of a molecule's leftover ligands are left out, and only a few sorts of loss were searched. A form that has given off a by-product is assumed not to return, though on a hydroxylated oxide it might, by taking a neighbouring OH's proton.", "the_inhibitor's_fate": {"Si₃N₄": {"r²SCAN+rVV10": ["reacts too slowly to stay", "reacts too slowly to stay", "reacts too slowly to stay"], "rev-vdW-DF2": ["reacts too slowly to stay", "reacts too slowly to stay", "reacts too slowly to stay"], "optB88-vdW": ["reacts too slowly to stay", "reacts too slowly to stay", "reacts too slowly to stay"], "HSE06-D3(BJ)": ["reacts too slowly to stay", "reacts too slowly to stay", "reacts too slowly to stay"], "ωB97M-V": ["reacts too slowly to stay", "reacts too slowly to stay", "reacts too slowly to stay"]}, "SiO₂": {"r²SCAN+rVV10": ["reacts too slowly to stay", "doesn't stay", "doesn't stay"], "rev-vdW-DF2": ["reacts too slowly to stay", "doesn't stay", "doesn't stay"], "optB88-vdW": ["reacts too slowly to stay", "doesn't stay", "doesn't stay"], "HSE06-D3(BJ)": ["reacts too slowly to stay", "doesn't stay", "doesn't stay"], "ωB97M-V": ["reacts too slowly to stay", "reacts too slowly to stay", "doesn't stay"]}}, "log10_of_the_precursor's_uptake_on_Si₃N₄_over_that_on_SiO₂": {"without the inhibitor": {"r²SCAN+rVV10": [0.0, 0.0, 0.0], "rev-vdW-DF2": [0.1, 0.4, 1.0], "optB88-vdW": [0.0, 0.0, 0.1], "HSE06-D3(BJ)": [0.0, 0.0, 0.0], "ωB97M-V": [0.0, 0.0, 0.0], "spread": [0.1, 0.4, 1.0]}}, "at_250_C": {"the inhibitor": "By r²SCAN+rVV10, on Si₃N₄ the inhibitor reacts too slowly to stay, and on SiO₂ it doesn't stay. On Si₃N₄ the inhibitor would react in about 10^4.3 s, so a longer dose or a slightly lower barrier would leave some of it. On Si₃N₄ the inhibitor's own barrier is rough, as its top is no saddle. On SiO₂ the inhibitor would react in about 10^3.6 s, so a longer dose or a slightly lower barrier would leave some of it.", "without the inhibitor": "By r²SCAN+rVV10, on Si₃N₄ the precursor binds by 2.1 eV and stays, and is assumed to be taken up at every collision, which is an upper limit, as any barrier on its way in is left out. On SiO₂ the precursor is taken up by reacting (O–H* + HfCl₄ → O–HfCl₃* + HCl), at about 10^4 s⁻¹. Its calculated uptake is within tenfold on the two by all 5 methods. It's over 1 s⁻¹ on both by all 5 methods."}}, "run_times": {"about": "Measured hours of all the calculations that this pair draws on, most of which other records share. A card is a GPU.", "programs": ["dft", "dft", "PET-MAD-S 1.6.0", "simple-dftd3 1.7"], "r²SCAN+rVV10": {"core_hours": 192.41}, "rev-vdW-DF2": {"core_hours": 10.23}, "optB88-vdW": {"core_hours": 10.01}, "HSE06-D3(BJ)": {"core_hours": 1.3, "card_hours": 0.2}, "ωB97M-V": {"core_hours": 3.37, "card_hours": 0.4}, "searches, and other runs": {"core_hours": 306.89, "card_hours": 0.27}}}